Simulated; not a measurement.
{"formula": "V3Ir4Al8", "space_group": "Pm-3m", "property": "Mössbauer parameters", "of": {"nucleus": "193Ir"}, "method": {"name": "r²SCAN", "program": "dft", "known_error": "These runs use the DFT code's usual PAW data, as the ground state did."}, "notes": ["The hyperfine field rests on the calculated magnetic order, leaves out its orbital and dipolar parts, which can be as large, and isn't given as a value. It has hardly been tested at this nucleus, and may be several times off.", "Spin–orbit coupling is left out, which can move the gradients at and beside Ir. In our tests it moved some heavy elements' by next to nothing, and Bi's in Bi₂Se₃ by over half.", "The gradients are those of the magnetic state, whose order, uneven filling of the orbitals or slight distortion can give a site a gradient or an asymmetry that the structure's symmetry forbids.", "The remaining notes are on the crystal's structure and ground state.", "r²SCAN can give a metal moments that are too large, or that the real one lacks, and can choose the wrong order."], "structure": {"cell": {"a": 6.012}, "sites": [["V", "3c", 0, 0.5, 0.5], ["Ir", "1b", 0.5, 0.5, 0.5], ["Ir", "3d", 0.5, 0, 0], ["Al", "8g", 0.243, 0.243, 0.243]], "relaxed_in": "r²SCAN", "starting_structure": "a guess, made by putting other elements into another crystal's structure, and relaxing or resizing it with learned potentials"}, "values": {"sites": {"Ir1": {"isomer_shift_mm_per_s": 0.22, "quadrupole_splitting_mm_per_s": 0, "contact_hyperfine_field_T": null}, "Ir2": {"isomer_shift_mm_per_s": 0.63, "quadrupole_splitting_mm_per_s": 2.35, "Vzz_1e21_V_per_m2": 15.2, "asymmetry": 0, "Vzz_axis": "along ⟨100⟩", "contact_hyperfine_field_T": null}}, "mean_isomer_shift_mm_per_s": 0.52}, "ground_state": {"method": "r²SCAN", "program": "dft", "energy_above_hull_meV_per_atom": 0, "magnetic_order": "ferromagnetic"}, "notes_on_the_results": {"notes": ["The parameters are for atoms at rest. Velocities are for the γ ray of 73 keV. The splitting has the sign of eQVzz, for the ground level's tabulated quadrupole moment Q of +751 mb (Stone, IAEA, INDC(NDS)-0833, 2021). A site's number counts its element's sites in the structure's order.", "At Ir1 the calculation gives a contact hyperfine field of −76.7 T, counted as positive along the crystal's net spin moment.", "At Ir2 the calculation gives a contact hyperfine field of −59.9 T, counted as positive along the crystal's net spin moment.", "By Löwdin's projections in the DFT code, Ir1's d orbitals hold 8.16 electrons; Ir2's d orbitals hold 8.22 electrons, and dxy + dx²−y² − (dxz + dyz)/2 − dz² is −0.13, with z along the axis of Vzz. These counts move charge from anions to cations, so they compare only between sites with like neighbours, and to about 0.03 electron. A positive imbalance makes Vzz more positive, but uneven p orbitals, which aren't counted, often outweigh it.", "The isomer shift is against Ir metal, from the density at the nucleus by a straight line that is fitted to the measured shifts of 7 sites. So few sites make the known error itself unsure, and five of them are complex ions, which we calculated in salts of our own choice."]}, "run_times": {"this_property": ["r²SCAN single point with electric field gradients (15 atoms, 864 k-points, spin-polarised): 7.2 min on 4 vCPUs (Intel Xeon).", "r²SCAN single point with electric field gradients on a coarser k-mesh as a check (15 atoms, 500 k-points, spin-polarised): 94 s on 4 vCPUs (Intel Xeon).", "r²SCAN single point (15 atoms, 432 k-points, spin-polarised): 44 s on 4 vCPUs (AMD EPYC).", "Together these used 38 vCPU-minutes."]}}